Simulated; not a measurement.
{"formula": "KPuO2(NO3)3", "space_group": "C2/c", "property": "relaxed structure and formation energy", "method": {"name": "r²SCAN", "program": "dft", "known_error": "On compounds of Pa to Cm in our tests, with or without rVV10, it missed over 50 measured formation enthalpies by 0.07 to 0.08 eV per atom and 147 volumes by 2.2% on average."}, "notes": ["The values with spin–orbit coupling rest on a further run, with no atom moved and the spins started along c. All the others leave it out. With Pa to Cm we haven't tested the coupling's effect on the formation energy against measurement, and it can differ much between functionals and between programs.", "The hull is built from a list of measured and predicted phases of these elements, in the same method. Most of those were relaxed by a learned potential and then loosely by DFT, which in a few left the potential's cell as it was.", "In our tests the cohesive energies of Th to Cm missed by up to 1 eV per atom.", "The density takes Pu's mass number as 244.", "A label such as N1 counts that element's sites, in the structure's order.", "The formation energy is relative to bcc K, distorted δ-Pu (not its usual form, antiferromagnetic in r²SCAN, unlike the real metal), N₂ molecules and O₂ molecules.", "Our list of phases has no other structure of this formula, so none was compared.", "A partly filled 5f shell has several states in r²SCAN, and a calculation can end in one that is up to 0.1 eV per atom above the lowest, with another gap and another ranking of the magnetic orders.", "The moments on plutonium are the spins alone, without the orbital moment, which opposes the spin and is usually as large or larger. The real moments on plutonium, and their order, may be quite different, or they may vanish.", "Plutonium has no stable isotope, so this crystal is radioactive.", "With spin–orbit coupling a gap in r²SCAN is usually too narrow, so it needn't be nearer the real one than the gap without.", "r²SCAN can choose the wrong magnetic order, or give one to a crystal that really has none."], "caution": "Some of these results are doubtful; see the notes after them.", "structure": {"cell": {"a": 13.56, "b": 9.395, "c": 7.885, "beta": 116.37}, "sites": [["K", "4c", 0.25, 0.25, 0], ["Pu", "4e", 0, 0.2392, 0.25], ["N", "4e", 0, 0.5456, 0.25], ["N", "8f", 0.1619, 0.0815, 0.5689], ["O", "4e", 0, 0.6747, 0.25], ["O", "8f", 0.071, 0.4733, 0.3861], ["O", "8f", 0.0952, 0.0202, 0.4167], ["O", "8f", 0.0969, 0.2399, 0.1624], ["O", "8f", 0.1492, 0.2152, 0.576], ["O", "8f", 0.2328, 0.0165, 0.6988]], "relaxed_in": "r²SCAN", "before_relaxation": {"source": "a guess, made by putting other elements into another crystal's structure, and relaxing or resizing it with learned potentials", "space_group": "C2/c", "cell": {"a": 13.759, "b": 9.75, "c": 8.117, "beta": 116.27}, "sites": [["K", "4c", 0.25, 0.25, 0], ["Pu", "4e", 0, 0.2378, 0.25], ["N", "4e", 0, 0.5362, 0.25], ["N", "8f", 0.1584, 0.0837, 0.5633], ["O", "4e", 0, 0.6613, 0.25], ["O", "8f", 0.07, 0.466, 0.3833], ["O", "8f", 0.0935, 0.025, 0.4138], ["O", "8f", 0.0939, 0.2388, 0.1591], ["O", "8f", 0.1461, 0.2134, 0.5704], ["O", "8f", 0.2277, 0.02, 0.6914]]}}, "values": {"formation_energy_eV_per_atom": -1.163, "energy_above_hull_meV_per_atom": 0, "cohesive_energy_eV_per_atom": 4.27, "band_gap_eV": 1.61, "density_g_per_cm3": 3.7, "volume_Å3_per_atom": 14.06, "magnetic_order": "ferromagnetic", "kind_of_order_is_decided_in_this_method": false, "net_moment_μB_per_formula_unit": 2.0, "formation_energy_with_spin_orbit_eV_per_atom": -1.178, "band_gap_with_spin_orbit_eV": 1.5, "dimensions_of_bonding": 3, "is_polar": false, "nearest_neighbours_Å": {"N–O": 1.21, "Pu–O": 1.74, "K–O": 2.88}, "neighbours": {"K": "14 O at 2.88 to 3.39 Å", "Pu": "8 O (2 at 1.74 and 6 at 2.45 to 2.48 Å, the nearest two 180° apart) [distorted PuO₈ hexagonal bipyramid]", "N1 and N2": "3 O at 1.21 to 1.27 Å", "O1 and O6": "1 N at 1.21 Å and 2 K at 3.02 to 3.16 Å", "O2 and O3": "1 N at 1.27 Å, 1 Pu at 2.45 to 2.47 Å and 1 K at 3.17 to 3.39 Å", "O4": "1 Pu at 1.74 Å and 1 K at 2.88 Å", "O5": "1 N at 1.27 Å, 1 Pu at 2.48 Å and 1 K at 3.01 Å"}, "shortest_distances_of_other_pairs_Å": {"K–N": 3.45}, "lowest_mixture_of_other_formulas": [{"formula": "N2O4", "space_group": "Im-3", "share_of_atoms": 0.375, "formation_energy_eV_per_atom": -0.176, "structure_is_from": "the Materials Project"}, {"formula": "KNO3", "space_group": "Pnma", "share_of_atoms": 0.312, "formation_energy_eV_per_atom": -1.059, "structure_is_from": "the Materials Project"}, {"formula": "PuO2", "space_group": "Fm-3m", "share_of_atoms": 0.188, "formation_energy_eV_per_atom": -3.581, "structure_is_from": "the Materials Project"}, {"formula": "O2", "space_group": "C2/m", "share_of_atoms": 0.125, "formation_energy_eV_per_atom": -0.028, "structure_is_from": "the Materials Project"}], "energy_above_that_mixture_meV_per_atom": -92}, "notes_on_the_results": {"notes": ["DFT reaches this structure both by itself and after a learned potential has taken the relaxation's first steps. No distortion of lower symmetry was looked for, except any that an order of spins or orbitals brings, so the crystal may be unstable against one.", "The lowest orders that were compared lie within 1 meV per magnetic atom of each other, so in this method the crystal would order only below about 10 K, if at all, unless other pairs of spins couple more strongly.", "Through its 8 O, Pu shares edges with 3 N. Through its 3 O, each N shares an edge with 1 Pu. That count leaves out K.", "The relaxed crystal is itself among the listed phases, one built by analogy with a form of KUN₃O₁₁.", "The magnetic order is undecided, since the lowest states are too close to rank with confidence.", "Whether the band gap is direct is left open, since the calculated cell is nearly 3 copies of a smaller one, whose bands it folds together. r²SCAN puts the filled 5f levels of plutonium too high and the empty ones too low, so the real gap may be much wider than r²SCAN's, as it was by 1.5 to 2 eV in our tests of three dioxides."]}, "run_times": {"relaxation_and_ground_state": ["The learned potential PET-OMat, first guess at the structure, which DFT may not use (32 atoms): 13 s on 4 vCPUs (Intel Xeon).", "r²SCAN single point, 26 runs (spin-polarised): from 22 s (32 atoms, 24 k-points, light settings) to 8.9 min (64 atoms, 16 k-points, light settings) on 16 vCPUs, summing to 55 min.", "r²SCAN single point (32 atoms, 24 k-points, light settings): 38 s on 4 vCPUs (Intel Xeon).", "r²SCAN relaxation, 3 runs (32 atoms, spin-polarised): from 71 s (24 k-points, 2 steps) to 8.3 min (24 k-points, 15 steps) on 16 vCPUs (Intel Xeon), summing to 12 min.", "r²SCAN single point with band energies, 3 runs (32 atoms, spin-polarised): from 39 s (18 k-points, bands at 17 k-points) to 88 s (80 k-points, bands at 21 k-points) on 16 vCPUs, summing to 3.1 min.", "r²SCAN+SOC single point with band energies, 2 runs (32 atoms, 18 k-points): 3.5 min (bands at 17 k-points) and 10 min (with a search for the band edges over many further k-points) on 16 vCPUs.", "Together these used 22 vCPU-hours."]}}